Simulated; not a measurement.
{"formula": "Sc4CoRu2In", "space_group": "R-3m", "property": "magnetic ground state among collinear orders", "method": {"name": "r²SCAN", "program": "dft", "known_error": "On metals of V to Ni other than oxides and halides in our tests, it told rightly whether a magnet has a net moment or is an antiferromagnet in 82 of 96, made strong magnets' net moments 14% too large on average, and gave moments to 13 of 22 that have no magnetic order. Its competing phases and elements may have used any of our builds. Put on one zero, their energies agreed within 0.13 meV per atom in nine of ten, but about one magnetic run in fifty ended in another state."}, "notes": ["The moments are spins alone, and a site's is that within a sphere whose radius is about 0.4 of its atom's shortest bond.", "A label such as Sc1 counts that element's sites, in the structure's order.", "r²SCAN puts the magnetic metals Cr, Fe and Co too low in energy beside many of their compounds, so one that has been made can seem unstable, most of all where that element is among its competing phases.", "Plain r²SCAN's moments in the antiferromagnetic metals that we tested were about right where the measured ones are large, but 1 to 2 μB too high where those are about 2 μB or less. Plain r²SCAN also gives moments, small or large, to many metals that have no magnetic order."], "caution": "Some of these results are doubtful; see the notes after them.", "values": {"magnetic_order": "antiferromagnetic", "kind_of_order_is_decided_in_this_method": true, "net_moment_μB_per_formula_unit": 0.0, "site_moments_μB": {"Sc1": [0.05, -0.05], "Co": [1.35, -1.35], "Ru": [0.12, -0.12]}, "list_of_orders": [{"order": "the ground state's order (spins opposed in 2/3 of the Co–Co pairs at 4.62 Å and 1/3 at 8.04 Å)", "energy_meV_per_magnetic_atom": -10.7}, {"order": "spins opposed in none of the Co–Co pairs at 4.62 Å and all at 8.04 Å", "energy_meV_per_magnetic_atom": -4.8}, {"order": "parallel spins", "energy_meV_per_magnetic_atom": 0}, {"order": "spins opposed in 2/3 of the Co–Co pairs at 4.62 Å and 2/3 at 8.04 Å", "energy_meV_per_magnetic_atom": 22}]}, "structure": {"cell": {"a": 4.623, "c": 22.723}, "sites": [["Sc", "6c", 0, 0, 0.1165], ["Sc", "6c", 0, 0, 0.369], ["Co", "3a", 0, 0, 0], ["Ru", "6c", 0, 0, 0.249], ["In", "3b", 0, 0, 0.5]], "relaxed_in": "r²SCAN", "starting_structure": "a calculated one from the Alexandria database"}, "ground_state": {"method": "r²SCAN", "program": "dft", "energy_above_hull_meV_per_atom": 65}, "notes_on_the_results": {"notes": ["By their coarse meshes of k-points, the list's energies can be several meV off.", "Spins are opposed in 2/3 of the Co–Co pairs at 4.62 Å. The spins form alternating (101) layers, 3.9 Å apart.", "This is the lowest state found from five collinear starts. The list's distances and energies, per Co, are from rougher runs with fewer k-points, on the structure relaxed from parallel spins. With the two compared states relaxed and with the full k-points, this state lies 11.3 meV per Co below parallel spins. The list leaves out the state without moments, which lies at +156.", "By our own fit to the orders' energies, the couplings compete. So a non-collinear order, which this search leaves out, may be lower.", "In its magnetic order, a distortion strains the crystal by up to 0.6%, which is averaged out in the structure that is given."]}}